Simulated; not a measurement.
{"subject": "2H-WSe₂ with Ge on 2.08% of the Se sites (6.7×10²⁰ cm⁻³)", "series": ["Dopants on 2.08% of the Se sites of 2H-WSe₂ (6.7×10²⁰ cm⁻³)", "Ge on Se in 2H-WSe₂"], "host": {"name": "2H-WSe₂", "space_group": "P6_3/mmc", "conventional_vectors_ang": {"a": [3.3, 0.0, 0.0], "b": [-1.65, 2.858, 0.0], "c": [0.0, 0.0, 13.151]}, "about": "Its lattice was relaxed beforehand in our DFT code, with r²SCAN+rVV10. It's the bulk layered crystal, and not a monolayer. Where the cell has several layers, only one holds a dopant.", "conduction_edge_at": "0.54 of the way from Γ to K", "valence_edge_at": "Γ"}, "cell": {"about": "One neutral dopant in a periodic cell with the undoped lattice, so the dopants form an ordered array, all of them substitutional, with no pairs, clusters or compensating defects. It doesn't show whether so much can be dissolved, or how much of it would be active in a real sample. In particular, one neutral dopant can't form a negative DX centre by taking another's electron.", "formula": "W24Se47Ge", "nearest_dopants_apart_ang": 11.4, "vectors_ang": [[-9.9, -5.716, 0.0], [-9.9, 5.716, 0.0], [0.0, 0.0, -13.151]]}, "structure": {"method": "r²SCAN+rVV10 in VASP 6.6.1 (our patched build), on a k-mesh of 3×3×3, through Γ, with our own optimiser. PBEsol first relaxed 6 starts with no symmetry in a cell of 72 atoms: the dopant on its site, with its neighbours moved out or in, with a bond broken in either of two ways, and shaken. r²SCAN+rVV10 then relaxed the lowest few there, each with the symmetry that it nearly had, and the best once more with no symmetry and a bond stretched. A form with less symmetry is taken only if it's lower by about 0.03 eV. In r²SCAN+rVV10, a dopant whose valence differs from the replaced atom's began with a moment, and unless one is given lost it, or was lower without it. A hybrid's own relaxation, which wasn't run, might trap a carrier that this leaves free.", "site": "Se site, beside 3 W", "point_group": "3m", "keeps_the_site's_symmetry": true, "dopant's_move_ang": 0.24, "bonds_ang": ["W 2.468", "W 2.468", "W 2.468"], "the_replaced_atom's_bonds_ang": ["W 2.533", "W 2.533", "W 2.533"], "atoms_near_the_dopant_ang": ["Ge 0.000 0.000 0.000", "W -1.755 -1.013 1.409", "W 0.000 2.027 1.409", "W 1.755 -1.013 1.409", "Se 0.000 0.000 2.969", "Se -3.328 0.008 -0.265", "Se 1.657 -2.886 -0.265", "Se -1.657 -2.886 -0.265", "Se 1.671 2.878 -0.265", "Se -1.671 2.878 -0.265", "Se 3.328 0.008 -0.265", "Se -1.641 -0.947 -3.468", "Se 0.000 1.895 -3.468", "Se 1.641 -0.947 -3.468", "W 0.000 -3.810 1.415", "W 3.299 1.905 1.415", "W -3.299 1.905 1.415"]}, "lattice_strain": {"method": "r²SCAN+rVV10 in VASP 6.6.1 (our patched build): the doped cell's stress, less the undoped cell's and corrected for the plane waves' cutoff and the forces left on its atoms, over the host's stiffness. This is the strain that would free the cell, to first order, averaged over the dopant's orientations. It includes the free carriers' own effect. The bands below are at the undoped lattice, and the gap's further change is the undoped host's under this strain, in r²SCAN+rVV10.", "known_error": "Against measured lattices, for 17 dopants in Si, Ge, diamond, GaAs, GaSb and two oxides, the median error in the strain over the dopants' density was 0.25 Å³, or 9%, with every sign right, which passed our check. In those oxides, Nb's in SrTiO₃ was 1% too large, and Sn's in In₂O₃ 37% too small. It has no layered host.", "mean_linear_strain_percent": -0.013, "by_axis_percent": {"across c": 0.297, "along c": -0.632}, "linear_strain_over_the_dopants'_density_ang3": -0.19, "gap's_further_change_eV": -0.033}, "bands": {"method": "Each method is a self-consistent run in VASP 6.6.1 (our patched build) on the structure above, with a Gaussian smearing of 0.08 eV and no spin–orbit coupling. Our own script unfolds its orbitals by projecting them on the host's Bloch states. A doped cell's band edge is where most of the weight of the host's edge state has gone, so the dopant's own states may lie in the gap beyond it. Where the dopant splits degenerate states, an edge or valley is the mean of those that fold onto one k-point of the cell. Changes are from the same cell with no dopant, and an edge's own shift is against the mean potential at the cores of the host's atoms beyond the dopant's neighbours. A share on an atom is that of the weight within all the atoms' spheres. Carriers count as free where over half of their orbital (or 35%, if that gives a whole number of them) lies on the host's few states nearest the edge, or nearly all on its nearest dozen, and the edge itself holds some. Two filled orbitals that share one such state evenly count as one. The plane waves reach 430 eV, with the PAW files Ge_d_GW, Se_GW and W_sv. Levels are from the doped cell's valence edge, and their ranges are over the k-points that were run. The dopant's own are the states with over a quarter of their weight on it, within the energies that were looked at. For these levels, an edge that isn't well defined is taken as the undoped cell's, aligned by the potential at the cores, or, in a cell with no free carriers or partly filled band, as its lowest empty level, if that is higher.", "known_error": "Which of a dopant's carriers are bound, and its own levels, weren't checked against measurements, and one dopant in a cell can't be a mixture of charge states. Mo on 6.25% of In₂O₃'s In sites has no free electrons here in HSE06, though measured Mo-doped films have 2 to 5×10²⁰ cm⁻³. In our tests on F in ZnO and Al in Si, a cutoff of 620 eV with finer grids moved the meta-GGAs' change of gap, Fermi level and mass by at most 1%. For Al in 54 atoms of Si, a finer k-mesh moved HSE06's by 3%, 1% and under 1%. The array's shape matters. For 147 dopants in two shapes of cell, scaled to one concentration, r²SCAN's change of gap differed by a median of 0.012 eV (28% of it), and for one in ten by over 0.04 eV, or more than its own size.", "r²SCAN, a meta-GGA": {"k_mesh": "5×5×5, through Γ", "spin": "It was run without spin.", "outcome": "It gives no free carriers.", "undoped_gap_eV": 1.136, "conduction_edge": {"shift_eV": 0.017, "weight_kept_percent": 97, "on_the_dopant_percent": 0.2, "split_between": [{"shift_eV": -0.05, "weight_percent": 32}, {"shift_eV": 0.034, "weight_percent": 54}]}, "valence_edge": {"note": "It isn't well defined, since the dopant spreads its weight over levels that lie well apart.", "split_between": [{"shift_eV": -0.096, "weight_percent": 78}, {"shift_eV": 0.548, "weight_percent": 20}]}, "gap_between_the_cell's_filled_and_empty_bands_at_the_k_points_run_eV": 0.455, "next_valleys": [{"band": "conduction", "at": "0.25 of the way from K to H", "from_the_edge_when_undoped_eV": 0.255, "change_eV": -0.011}, {"band": "valence", "at": "K", "from_the_edge_when_undoped_eV": 0.224, "change_eV": null}], "valence_band_at_the_level_that_one_hole_for_each_dopant_would_reach": {"slope_over_the_undoped_band's": 0.72, "at_each_pair_of_k_points": [0.85, 0.71, 0.7, 0.69], "with_only_the_seven_nearest_put_down_to_the_array": 0.64, "with_the_array's_own_slowing": 0.61, "weight_kept_percent": 63, "on_the_dopant_percent": 3.2, "mostly_in_its_shell": "p", "on_the_replaced_atom_when_undoped_percent": 0.5}, "impurity_bands_in_the_gap": [{"mean_eV": 0.42, "range_eV": [0.36, 0.55], "filled_percent": 0, "on_the_dopant_percent": 31, "on_its_neighbours_percent": 24, "can_hold_electrons": 2}], "dopant's_own_levels": [{"shell": "p", "lies": "in the gap", "mean_eV": 0.42, "range_eV": [0.36, 0.55], "filled_percent": 0, "on_the_dopant_percent": 31}], "energies_looked_at_eV": [-1.3, 2.3]}, "TASK, a meta-GGA made for band gaps": {"k_mesh": "5×5×5, through Γ", "spin": "It was run without spin.", "outcome": "It gives no free carriers.", "undoped_gap_eV": 1.395, "conduction_edge": {"shift_eV": 0.012, "weight_kept_percent": 96, "on_the_dopant_percent": 0.2, "split_between": [{"shift_eV": -0.066, "weight_percent": 29}, {"shift_eV": 0.033, "weight_percent": 60}]}, "valence_edge": {"note": "It isn't well defined, since the dopant spreads its weight over levels that lie well apart.", "split_between": [{"shift_eV": -0.094, "weight_percent": 81}, {"shift_eV": 0.639, "weight_percent": 18}]}, "gap_between_the_cell's_filled_and_empty_bands_at_the_k_points_run_eV": 0.556, "next_valleys": [{"band": "conduction", "at": "0.25 of the way from K to H", "from_the_edge_when_undoped_eV": 0.097, "change_eV": -0.004}, {"band": "valence", "at": "K", "from_the_edge_when_undoped_eV": 0.222, "change_eV": null}], "valence_band_at_the_level_that_one_hole_for_each_dopant_would_reach": {"slope_over_the_undoped_band's": 0.72, "at_each_pair_of_k_points": [0.85, 0.69, 0.7, 0.69], "with_only_the_seven_nearest_put_down_to_the_array": 0.64, "with_the_array's_own_slowing": 0.61, "weight_kept_percent": 61, "on_the_dopant_percent": 3.0, "mostly_in_its_shell": "p", "on_the_replaced_atom_when_undoped_percent": 0.5}, "impurity_bands_in_the_gap": [{"mean_eV": 0.52, "range_eV": [0.46, 0.64], "filled_percent": 0, "on_the_dopant_percent": 32, "on_its_neighbours_percent": 26, "can_hold_electrons": 2}], "dopant's_own_levels": [{"shell": "p", "lies": "in the gap", "mean_eV": 0.52, "range_eV": [0.46, 0.64], "filled_percent": 0, "on_the_dopant_percent": 32}], "energies_looked_at_eV": [-1.3, 2.5]}, "LAK, a meta-GGA made for gaps and bonding": {"k_mesh": "5×5×5, through Γ", "spin": "It was run without spin.", "outcome": "It gives no free carriers.", "undoped_gap_eV": 1.201, "conduction_edge": {"shift_eV": 0.017, "weight_kept_percent": 97, "on_the_dopant_percent": 0.2, "split_between": [{"shift_eV": -0.049, "weight_percent": 33}, {"shift_eV": 0.036, "weight_percent": 53}]}, "valence_edge": {"note": "It isn't well defined, since the dopant spreads its weight over levels that lie well apart.", "split_between": [{"shift_eV": -0.104, "weight_percent": 77}, {"shift_eV": 0.553, "weight_percent": 21}]}, "gap_between_the_cell's_filled_and_empty_bands_at_the_k_points_run_eV": 0.473, "next_valleys": [{"band": "conduction", "at": "0.25 of the way from K to H", "from_the_edge_when_undoped_eV": 0.263, "change_eV": -0.01}, {"band": "valence", "at": "K", "from_the_edge_when_undoped_eV": 0.222, "change_eV": null}], "valence_band_at_the_level_that_one_hole_for_each_dopant_would_reach": {"slope_over_the_undoped_band's": 0.72, "at_each_pair_of_k_points": [0.86, 0.7, 0.69, 0.69], "with_only_the_seven_nearest_put_down_to_the_array": 0.64, "with_the_array's_own_slowing": 0.61, "weight_kept_percent": 63, "on_the_dopant_percent": 3.1, "mostly_in_its_shell": "p", "on_the_replaced_atom_when_undoped_percent": 0.5}, "impurity_bands_in_the_gap": [{"mean_eV": 0.43, "range_eV": [0.37, 0.55], "filled_percent": 0, "on_the_dopant_percent": 31, "on_its_neighbours_percent": 24, "can_hold_electrons": 2}], "dopant's_own_levels": [{"shell": "p", "lies": "in the gap", "mean_eV": 0.43, "range_eV": [0.37, 0.55], "filled_percent": 0, "on_the_dopant_percent": 31}], "energies_looked_at_eV": [-1.3, 2.4]}, "no_result": {"HSE06": "It wasn't run in this cell."}, "agreement": "The methods agree on the number of free carriers."}, "run_times": ["PBEsol relaxation of a doped cell in VASP, 6 runs (72 atoms): 249 to 1,743 s each on 16 vCPUs (AMD EPYC).", "r²SCAN+rVV10 relaxation of a doped cell in VASP, 4 runs (72 atoms): 2,009 to 9,878 s each on 32 vCPUs (AMD EPYC, Intel Xeon).", "r²SCAN bands of the doped cell in VASP (72 atoms): 1,742 s on 32 vCPUs (AMD EPYC).", "r²SCAN+rVV10 stress of the doped cell in VASP (72 atoms): 2,517 s on 32 vCPUs (AMD EPYC).", "r²SCAN+rVV10 stress of the undoped cell in VASP (72 atoms): 1,679 s on 32 vCPUs (AMD EPYC).", "r²SCAN bands of the undoped cell in VASP (72 atoms): 1,725 s on 32 vCPUs (AMD EPYC).", "TASK bands of the doped cell in VASP (72 atoms): 1,758 s on 32 vCPUs (AMD EPYC).", "TASK bands of the undoped cell in VASP (72 atoms): 1,888 s on 32 vCPUs (AMD EPYC).", "LAK bands of the doped cell in VASP (72 atoms): 1,797 s on 32 vCPUs (AMD EPYC).", "LAK bands of the undoped cell in VASP (72 atoms): 1,342 s on 32 vCPUs (Intel Xeon)."]}